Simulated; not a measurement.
{"formula": "NaFeF3", "space_group": "Cmcm", "property": "band gap and magnetic moments under pressure", "method": {"name": "r²SCAN+U (U = 2.5 eV on Fe), from cells of slightly less and more volume with the shape and atoms relaxed, at 0 K", "program": "dft", "known_error": "In our tests of r²SCAN on nine mostly stiff crystals without moments, the gap's dE/d ln V was on average 1.0 eV from the measured one and its dE/dP 7 meV per GPa, though a soft crystal's error per GPa can be many times that, and those tests say nothing of a magnet's slopes."}, "notes": ["The remaining notes are on the crystal's structure and ground state.", "The measured crystal that matches it was made under high pressure, and may be only metastable at normal pressure.", "In our tests on five chlorides and bromides, the gap in r²SCAN with a U was up to 1.5 eV too narrow. We have tested no fluoride, whose gap may be several eV too narrow.", "r²SCAN+U can choose the wrong magnetic order, or give one to a crystal that really has none."], "caution": "Some of these results are doubtful; see the notes after them.", "values": {"gap_slope_with_pressure_meV_per_GPa": 34.3, "gap_slope_with_log_volume_eV": -2.31, "least_direct_gap_slope_with_log_volume_eV": null, "log_moment_slope_with_log_volume": 0.02, "hydrostatic_bulk_modulus_GPa": 67.5}, "structure": {"cell": {"a": 3.123, "b": 10.176, "c": 7.372}, "sites": [["Na", "4c", 0, 0.25, 0.25], ["Fe", "4a", 0, 0, 0], ["F", "4c", 0, 0.9159, 0.25], ["F", "8f", 0, 0.3684, 0.5588]], "relaxed_in": "r²SCAN+U (U = 2.5 eV on Fe)", "starting_structure": "a measured one from the Crystallography Open Database"}, "ground_state": {"method": "r²SCAN+U", "program": "dft", "energy_above_hull_meV_per_atom": 5, "band_gap_eV": 3.15, "magnetic_order": "antiferromagnetic"}, "notes_on_the_results": {"notes": ["With 2% less and more volume (steps of 0.02 in ln V), and the shape and atoms relaxed, in the same magnetic order, the pressure changes by +1.41 and −1.28 GPa, which is a bulk modulus of 67.5 GPa. Each 1% of volume changes a by 0.32%, b by 0.43% and c by 0.25%.", "The r²SCAN+U gap changes by +46 meV when squeezed and by −46 meV when stretched, so dE/d ln V is −2.31 eV and dE/dP is 34.3 meV per GPa.", "The least direct gap changes by −18 meV when squeezed and by −14 meV when stretched. Those make no single slope. The squeezed side alone gives a dE/d ln V of 0.92 eV and the stretched side −0.69, and neither counts as a result.", "The integral of the spin density's size, which is 0.79 μB per atom, changes by −0.04% when squeezed and by +0.04% when stretched, so d ln m/d ln V is 0.02."]}, "run_times": {"this_property": ["r²SCAN+U relaxation in a fixed cell, 6 runs (10 atoms, 400 k-points, spin-polarised): from 17 s (1 step) to 38 s (5 steps) on 16 vCPUs (AMD EPYC), summing to 2.7 min.", "r²SCAN+U single point with band energies, 3 runs (10 atoms, 400 k-points, spin-polarised): from 15 s (bands at 62 k-points) to 22 s (bands at 78 k-points) on 16 vCPUs (AMD EPYC), summing to 52 s.", "Together these used 57 vCPU-minutes."]}}